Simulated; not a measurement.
{"series": "Core levels after adsorption of Cr(CO)6 on the close-packed faces of bare metals", "what_changes": "the metal", "about": "These values are gathered from the members' own records, and the series may have further members that aren't given here. A pair of members is compared in the methods that have both. The methods disagree on it if two put it in opposite orders, each by more than any stated margin, and it's otherwise too close to tell if one is within that margin. Signs are counted likewise. A percentage is null where the mean size is within the margin. Agreement between methods doesn't show that they're right.", "quantities": [{"quantity": "Cr 2p3/2 binding energy from the Fermi level, in eV", "methods_and_checks": ["Plane-wave PAW DFT in VASP 6.6.1, as the difference of total energies with and without a core hole, corrected on a surface for the hole's periodic images. Each functional takes the same structure, which r²SCAN+rVV10 in our DFT code relaxed, mostly from a learned potential's proposal. Each element's binding energies are tied to one measured line, so the functionals' agreement on their size shows little, and it's their changes between members that test them. The runs have a frozen core, and on our test molecules r²SCAN's 2p shifts of Al, Si, P and S were on average 6 to 7% larger than all-electron PySCF's, by up to 0.6 eV, and some metals' were off by as large a share or more. A small shift whose initial- and final-state parts nearly cancel can be off by a larger one. A member with unlike atoms of an element gives the sort that its note names. Unless the quantity names an element, that atom can be of another element from one member to the next, as the one that binds comes first. Outside metals each face has its own zero, its vacuum level, so a change of binding energy between faces includes that of their potentials, and spectra wouldn't show it as it stands. Members can differ in their site and coverage, and their own records have the known errors."], "members": [{"member": "bare Mo(110)", "note": "2p3/2 of Cr in Cr(CO)6, bonded to 6 C; its sort is unchecked against measurements", "r²SCAN": 574.32, "RPBE": 574.4, "PBEsol": 574.36}, {"member": "bare Ru(0001)", "note": "2p3/2 of Cr in Cr(CO)6, bonded to 6 C, and to 3 Ru of the surface; its sort is unchecked against measurements", "r²SCAN": 574.29, "RPBE": 574.37, "PBEsol": 574.33}], "agreement": {"margin": 0.1, "all methods": {"on_each_member's_sign": {"agree": 2, "disagree": 0}, "on_each_pair's_order": {"agree": 0, "disagree": 0, "too_close_to_tell": 1}}, "RPBE against r²SCAN": {"on_each_member's_sign": {"agree": 2, "disagree": 0}, "on_each_pair's_order": {"agree": 0, "disagree": 0, "too_close_to_tell": 1}, "mean_difference": 0.08, "mean_absolute_difference_as_percent_of_the_mean_size": 0.0, "mean_absolute_difference_in_changes_between_members_as_percent_of_their_mean_size": null}, "PBEsol against r²SCAN": {"on_each_member's_sign": {"agree": 2, "disagree": 0}, "on_each_pair's_order": {"agree": 0, "disagree": 0, "too_close_to_tell": 1}, "mean_difference": 0.04, "mean_absolute_difference_as_percent_of_the_mean_size": 0.0, "mean_absolute_difference_in_changes_between_members_as_percent_of_their_mean_size": null}}}, {"quantity": "shift from free Cr(CO)6's Cr bonded to 6 C, in eV", "methods_and_checks": ["Plane-wave PAW DFT in VASP 6.6.1, as the difference of total energies with and without a core hole, corrected on a surface for the hole's periodic images. Each functional takes the same structure, which r²SCAN+rVV10 in our DFT code relaxed, mostly from a learned potential's proposal. Each element's binding energies are tied to one measured line, so the functionals' agreement on their size shows little, and it's their changes between members that test them. The runs have a frozen core, and on our test molecules r²SCAN's 2p shifts of Al, Si, P and S were on average 6 to 7% larger than all-electron PySCF's, by up to 0.6 eV, and some metals' were off by as large a share or more. A small shift whose initial- and final-state parts nearly cancel can be off by a larger one. A member with unlike atoms of an element gives the sort that its note names. Unless the quantity names an element, that atom can be of another element from one member to the next, as the one that binds comes first. Outside metals each face has its own zero, its vacuum level, so a change of binding energy between faces includes that of their potentials, and spectra wouldn't show it as it stands. Members can differ in their site and coverage, and their own records have the known errors."], "members": [{"member": "bare Mo(110)", "note": "2p3/2 of Cr in Cr(CO)6, bonded to 6 C; counted from free Cr(CO)6's Cr bonded to 6 C; its sort is unchecked against measurements", "r²SCAN": -2.71, "RPBE": -2.75, "PBEsol": -2.59}, {"member": "bare Ru(0001)", "note": "2p3/2 of Cr in Cr(CO)6, bonded to 6 C, and to 3 Ru of the surface; counted from free Cr(CO)6's Cr bonded to 6 C; its sort is unchecked against measurements", "r²SCAN": -2.32, "RPBE": -2.35, "PBEsol": -2.19}], "agreement": {"margin": 0.1, "all methods": {"on_each_member's_sign": {"agree": 2, "disagree": 0}, "on_each_pair's_order": {"agree": 1, "disagree": 0}}, "RPBE against r²SCAN": {"on_each_member's_sign": {"agree": 2, "disagree": 0}, "on_each_pair's_order": {"agree": 1, "disagree": 0}, "mean_difference": -0.035, "mean_absolute_difference_as_percent_of_the_mean_size": 1.4, "mean_absolute_difference_in_changes_between_members_as_percent_of_their_mean_size": 2.6}, "PBEsol against r²SCAN": {"on_each_member's_sign": {"agree": 2, "disagree": 0}, "on_each_pair's_order": {"agree": 1, "disagree": 0}, "mean_difference": 0.125, "mean_absolute_difference_as_percent_of_the_mean_size": 5.0, "mean_absolute_difference_in_changes_between_members_as_percent_of_their_mean_size": 2.6}}}, {"quantity": "O 1s binding energy from the Fermi level, in eV", "methods_and_checks": ["Plane-wave PAW DFT in VASP 6.6.1, as the difference of total energies with and without a core hole, corrected on a surface for the hole's periodic images. Each functional takes the same structure, which r²SCAN+rVV10 in our DFT code relaxed, mostly from a learned potential's proposal. Each element's binding energies are tied to one measured line, so the functionals' agreement on their size shows little, and it's their changes between members that test them. The runs have a frozen core, and on our test molecules r²SCAN's 2p shifts of Al, Si, P and S were on average 6 to 7% larger than all-electron PySCF's, by up to 0.6 eV, and some metals' were off by as large a share or more. A small shift whose initial- and final-state parts nearly cancel can be off by a larger one. A member with unlike atoms of an element gives the sort that its note names. Unless the quantity names an element, that atom can be of another element from one member to the next, as the one that binds comes first. Outside metals each face has its own zero, its vacuum level, so a change of binding energy between faces includes that of their potentials, and spectra wouldn't show it as it stands. Members can differ in their site and coverage, and their own records have the known errors."], "members": [{"member": "bare Mo(110)", "note": "1s of O in Cr(CO)6, bonded to C, and to 2 Mo of the surface; its sort is unchecked against measurements", "r²SCAN": 531.28, "RPBE": 531.33, "PBEsol": 531.51}, {"member": "bare Ru(0001)", "note": "1s of O in Cr(CO)6, bonded to C, and to Ru of the surface; its sort is unchecked against measurements", "r²SCAN": 530.82, "RPBE": 530.84, "PBEsol": 530.98}], "agreement": {"margin": 0.1, "all methods": {"on_each_member's_sign": {"agree": 2, "disagree": 0}, "on_each_pair's_order": {"agree": 1, "disagree": 0}}, "RPBE against r²SCAN": {"on_each_member's_sign": {"agree": 2, "disagree": 0}, "on_each_pair's_order": {"agree": 1, "disagree": 0}, "mean_difference": 0.035, "mean_absolute_difference_as_percent_of_the_mean_size": 0.0, "mean_absolute_difference_in_changes_between_members_as_percent_of_their_mean_size": 6.5}, "PBEsol against r²SCAN": {"on_each_member's_sign": {"agree": 2, "disagree": 0}, "on_each_pair's_order": {"agree": 1, "disagree": 0}, "mean_difference": 0.195, "mean_absolute_difference_as_percent_of_the_mean_size": 0.0, "mean_absolute_difference_in_changes_between_members_as_percent_of_their_mean_size": 15.2}}}, {"quantity": "shift from free Cr(CO)6's O bonded to C, in eV", "methods_and_checks": ["Plane-wave PAW DFT in VASP 6.6.1, as the difference of total energies with and without a core hole, corrected on a surface for the hole's periodic images. Each functional takes the same structure, which r²SCAN+rVV10 in our DFT code relaxed, mostly from a learned potential's proposal. Each element's binding energies are tied to one measured line, so the functionals' agreement on their size shows little, and it's their changes between members that test them. The runs have a frozen core, and on our test molecules r²SCAN's 2p shifts of Al, Si, P and S were on average 6 to 7% larger than all-electron PySCF's, by up to 0.6 eV, and some metals' were off by as large a share or more. A small shift whose initial- and final-state parts nearly cancel can be off by a larger one. A member with unlike atoms of an element gives the sort that its note names. Unless the quantity names an element, that atom can be of another element from one member to the next, as the one that binds comes first. Outside metals each face has its own zero, its vacuum level, so a change of binding energy between faces includes that of their potentials, and spectra wouldn't show it as it stands. Members can differ in their site and coverage, and their own records have the known errors."], "members": [{"member": "bare Mo(110)", "note": "1s of O in Cr(CO)6, bonded to C, and to 2 Mo of the surface; counted from free Cr(CO)6's O bonded to C; its sort is unchecked against measurements", "r²SCAN": -4.0, "RPBE": -3.9, "PBEsol": -3.65}, {"member": "bare Ru(0001)", "note": "1s of O in Cr(CO)6, bonded to C, and to Ru of the surface; counted from free Cr(CO)6's O bonded to C; its sort is unchecked against measurements", "r²SCAN": -4.05, "RPBE": -3.97, "PBEsol": -3.75}], "agreement": {"margin": 0.1, "all methods": {"on_each_member's_sign": {"agree": 2, "disagree": 0}, "on_each_pair's_order": {"agree": 0, "disagree": 0, "too_close_to_tell": 1}}, "RPBE against r²SCAN": {"on_each_member's_sign": {"agree": 2, "disagree": 0}, "on_each_pair's_order": {"agree": 0, "disagree": 0, "too_close_to_tell": 1}, "mean_difference": 0.09, "mean_absolute_difference_as_percent_of_the_mean_size": 2.2, "mean_absolute_difference_in_changes_between_members_as_percent_of_their_mean_size": null}, "PBEsol against r²SCAN": {"on_each_member's_sign": {"agree": 2, "disagree": 0}, "on_each_pair's_order": {"agree": 0, "disagree": 0, "too_close_to_tell": 1}, "mean_difference": 0.325, "mean_absolute_difference_as_percent_of_the_mean_size": 8.1, "mean_absolute_difference_in_changes_between_members_as_percent_of_their_mean_size": null}}}, {"quantity": "C 1s binding energy from the Fermi level, in eV", "methods_and_checks": ["Plane-wave PAW DFT in VASP 6.6.1, as the difference of total energies with and without a core hole, corrected on a surface for the hole's periodic images. Each functional takes the same structure, which r²SCAN+rVV10 in our DFT code relaxed, mostly from a learned potential's proposal. Each element's binding energies are tied to one measured line, so the functionals' agreement on their size shows little, and it's their changes between members that test them. The runs have a frozen core, and on our test molecules r²SCAN's 2p shifts of Al, Si, P and S were on average 6 to 7% larger than all-electron PySCF's, by up to 0.6 eV, and some metals' were off by as large a share or more. A small shift whose initial- and final-state parts nearly cancel can be off by a larger one. A member with unlike atoms of an element gives the sort that its note names. Unless the quantity names an element, that atom can be of another element from one member to the next, as the one that binds comes first. Outside metals each face has its own zero, its vacuum level, so a change of binding energy between faces includes that of their potentials, and spectra wouldn't show it as it stands. Members can differ in their site and coverage, and their own records have the known errors."], "members": [{"member": "bare Mo(110)", "note": "1s of C in Cr(CO)6, bonded to O and Cr, and to 3 Mo of the surface; its sort is unchecked against measurements", "r²SCAN": 284.55, "RPBE": 284.64, "PBEsol": 284.86}, {"member": "bare Ru(0001)", "note": "1s of C in Cr(CO)6, bonded to O and Cr, and to 3 Ru of the surface; its sort is unchecked against measurements", "r²SCAN": 285.22, "RPBE": 285.24, "PBEsol": 285.45}], "agreement": {"margin": 0.1, "all methods": {"on_each_member's_sign": {"agree": 2, "disagree": 0}, "on_each_pair's_order": {"agree": 1, "disagree": 0}}, "RPBE against r²SCAN": {"on_each_member's_sign": {"agree": 2, "disagree": 0}, "on_each_pair's_order": {"agree": 1, "disagree": 0}, "mean_difference": 0.055, "mean_absolute_difference_as_percent_of_the_mean_size": 0.0, "mean_absolute_difference_in_changes_between_members_as_percent_of_their_mean_size": 10.4}, "PBEsol against r²SCAN": {"on_each_member's_sign": {"agree": 2, "disagree": 0}, "on_each_pair's_order": {"agree": 1, "disagree": 0}, "mean_difference": 0.27, "mean_absolute_difference_as_percent_of_the_mean_size": 0.1, "mean_absolute_difference_in_changes_between_members_as_percent_of_their_mean_size": 11.9}}}, {"quantity": "shift from free Cr(CO)6's C bonded to O and Cr, in eV", "methods_and_checks": ["Plane-wave PAW DFT in VASP 6.6.1, as the difference of total energies with and without a core hole, corrected on a surface for the hole's periodic images. Each functional takes the same structure, which r²SCAN+rVV10 in our DFT code relaxed, mostly from a learned potential's proposal. Each element's binding energies are tied to one measured line, so the functionals' agreement on their size shows little, and it's their changes between members that test them. The runs have a frozen core, and on our test molecules r²SCAN's 2p shifts of Al, Si, P and S were on average 6 to 7% larger than all-electron PySCF's, by up to 0.6 eV, and some metals' were off by as large a share or more. A small shift whose initial- and final-state parts nearly cancel can be off by a larger one. A member with unlike atoms of an element gives the sort that its note names. Unless the quantity names an element, that atom can be of another element from one member to the next, as the one that binds comes first. Outside metals each face has its own zero, its vacuum level, so a change of binding energy between faces includes that of their potentials, and spectra wouldn't show it as it stands. Members can differ in their site and coverage, and their own records have the known errors."], "members": [{"member": "bare Mo(110)", "note": "1s of C in Cr(CO)6, bonded to O and Cr, and to 3 Mo of the surface; counted from free Cr(CO)6's C bonded to O and Cr; its sort is unchecked against measurements", "r²SCAN": -4.37, "RPBE": -4.13, "PBEsol": -3.96}, {"member": "bare Ru(0001)", "note": "1s of C in Cr(CO)6, bonded to O and Cr, and to 3 Ru of the surface; counted from free Cr(CO)6's C bonded to O and Cr; its sort is unchecked against measurements", "r²SCAN": -3.29, "RPBE": -3.11, "PBEsol": -2.93}], "agreement": {"margin": 0.1, "all methods": {"on_each_member's_sign": {"agree": 2, "disagree": 0}, "on_each_pair's_order": {"agree": 1, "disagree": 0}}, "RPBE against r²SCAN": {"on_each_member's_sign": {"agree": 2, "disagree": 0}, "on_each_pair's_order": {"agree": 1, "disagree": 0}, "mean_difference": 0.21, "mean_absolute_difference_as_percent_of_the_mean_size": 5.5, "mean_absolute_difference_in_changes_between_members_as_percent_of_their_mean_size": 5.6}, "PBEsol against r²SCAN": {"on_each_member's_sign": {"agree": 2, "disagree": 0}, "on_each_pair's_order": {"agree": 1, "disagree": 0}, "mean_difference": 0.385, "mean_absolute_difference_as_percent_of_the_mean_size": 10.1, "mean_absolute_difference_in_changes_between_members_as_percent_of_their_mean_size": 4.6}}}, {"quantity": "shift from the substrate's own line, of a surface atom that the species has changed, in eV", "methods_and_checks": ["Plane-wave PAW DFT in VASP 6.6.1, as the difference of total energies with and without a core hole, corrected on a surface for the hole's periodic images. Each functional takes the same structure, which r²SCAN+rVV10 in our DFT code relaxed, mostly from a learned potential's proposal. Each element's binding energies are tied to one measured line, so the functionals' agreement on their size shows little, and it's their changes between members that test them. The runs have a frozen core, and on our test molecules r²SCAN's 2p shifts of Al, Si, P and S were on average 6 to 7% larger than all-electron PySCF's, by up to 0.6 eV, and some metals' were off by as large a share or more. A small shift whose initial- and final-state parts nearly cancel can be off by a larger one. A member with unlike atoms of an element gives the sort that its note names. Unless the quantity names an element, that atom can be of another element from one member to the next, as the one that binds comes first. Outside metals each face has its own zero, its vacuum level, so a change of binding energy between faces includes that of their potentials, and spectra wouldn't show it as it stands. Members can differ in their site and coverage, and their own records have the known errors."], "members": [{"member": "bare Mo(110)", "note": "3d5/2 of surface Mo bonded to 10 Mo, and to O and C of the species; its sort is unchecked against measurements", "r²SCAN": -0.03, "RPBE": -0.05, "PBEsol": -0.05}, {"member": "bare Ru(0001)", "note": "3d5/2 of surface Ru bonded to 9 Ru, and to O and C of the species; its sort is unchecked against measurements", "r²SCAN": -0.04, "RPBE": -0.04, "PBEsol": -0.04}], "agreement": {"margin": 0.1, "all methods": {"on_each_member's_sign": {"agree": 0, "disagree": 0, "too_close_to_tell": 2}, "on_each_pair's_order": {"agree": 0, "disagree": 0, "too_close_to_tell": 1}}, "RPBE against r²SCAN": {"on_each_member's_sign": {"agree": 0, "disagree": 0, "too_close_to_tell": 2}, "on_each_pair's_order": {"agree": 0, "disagree": 0, "too_close_to_tell": 1}, "mean_difference": -0.01, "mean_absolute_difference_as_percent_of_the_mean_size": null, "mean_absolute_difference_in_changes_between_members_as_percent_of_their_mean_size": null}, "PBEsol against r²SCAN": {"on_each_member's_sign": {"agree": 0, "disagree": 0, "too_close_to_tell": 2}, "on_each_pair's_order": {"agree": 0, "disagree": 0, "too_close_to_tell": 1}, "mean_difference": -0.01, "mean_absolute_difference_as_percent_of_the_mean_size": null, "mean_absolute_difference_in_changes_between_members_as_percent_of_their_mean_size": null}}}]}